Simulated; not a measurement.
{"formula": "K3H2I", "space_group": "P-3m1", "property": "relaxed structure and formation energy", "method": {"name": "r²SCAN+rVV10", "program": "dft"}, "notes": ["A learned potential took the relaxation's first steps, and DFT finished it. No distortion of lower symmetry was looked for, except any that an order of spins or orbitals brings, so the crystal may be unstable against one.", "The values with spin–orbit coupling rest on a further run, with no atom moved. All the others leave it out.", "The hull is built from a list of measured and predicted phases of these elements, in the same method. Most of those were relaxed by a learned potential and then loosely by DFT, which in a few left the potential's cell as it was.", "The formation energy leaves out zero-point energy, which matters with so much hydrogen.", "A label such as K1 counts that element's sites, in the structure's order.", "The formation energy is relative to bcc K, H₂ molecules and solid I₂.", "Our list of phases has no other structure of this formula, so none was compared.", "The gap in r²SCAN+rVV10 is typically 20 to 30% too narrow, by our tests.", "With spin–orbit coupling a gap in r²SCAN+rVV10 is usually too narrow, so it needn't be nearer the real one than the gap without."], "structure": {"cell": {"a": 4.348, "c": 10.695}, "sites": [["K", "1a", 0, 0, 0], ["K", "2d", "1/3", "2/3", 0.2851], ["H", "2d", "1/3", "2/3", 0.858], ["I", "1b", 0, 0, 0.5]], "relaxed_in": "r²SCAN+rVV10", "before_relaxation": {"source": "a calculated one from the Open Quantum Materials Database", "space_group": "P-3m1", "cell": {"a": 4.344, "c": 10.864}, "sites": [["K", "1a", 0, 0, 0], ["K", "2d", "1/3", "2/3", 0.2834], ["H", "2d", "1/3", "2/3", 0.8588], ["I", "1b", 0, 0, 0.5]]}}, "values": {"formation_energy_eV_per_atom": -0.716, "energy_above_hull_meV_per_atom": 55, "cohesive_energy_eV_per_atom": 2.2, "band_gap_eV": 3.95, "gap_is_direct": false, "least_direct_gap_eV": 4.06, "density_g_per_cm3": 2.33, "volume_Å3_per_atom": 29.19, "magnetic_order": "none", "formation_energy_with_spin_orbit_eV_per_atom": -0.711, "band_gap_with_spin_orbit_eV": 3.62, "least_direct_gap_with_spin_orbit_eV": 3.74, "dimensions_of_bonding": 3, "is_polar": false, "nearest_neighbours_Å": {"K–H": 2.93, "K–I": 3.4}, "neighbours": {"K1": "6 H at 2.93 Å [KH₆ octahedron, angles 84 to 96°]", "K2": "3 H at 2.94 Å and 3 I at 3.40 Å [KH₃I₃ octahedron, uneven bonds, angles 79 to 95°]", "H": "6 K (3 at 2.93 and 3 at 2.94 Å)", "I": "6 K at 3.40 Å"}, "shortest_distances_of_other_pairs_Å": {"K–K": 3.95}, "lowest_mixture_of_other_formulas": [{"formula": "KH", "space_group": "Fm-3m", "share_of_atoms": 0.667, "formation_energy_eV_per_atom": -0.309, "structure_is_from": "the Materials Project"}, {"formula": "KI", "space_group": "Fm-3m", "share_of_atoms": 0.333, "formation_energy_eV_per_atom": -1.693, "structure_is_from": "the Materials Project"}], "energy_above_that_mixture_meV_per_atom": 55}, "notes_on_the_results": {"notes": ["No moments survive from a start with parallel spins.", "The band gap is indirect, from Γ to M. The least direct gap lies at M."], "on_the_method": {"known_error": "On compounds with a large volume per atom in our tests, it missed measured formation enthalpies by 0.06 eV per atom and volumes by 1.7% on average. Its competing phases and elements may have used any of our builds. Put on one zero, their energies agreed within 0.13 meV per atom in nine of ten, but about one magnetic run in fifty ended in another state."}}, "run_times": {"relaxation_and_ground_state": ["The learned potential PET-MAD, first guess at the structure, which DFT may not use (6 atoms): 18 s on 4 vCPUs (Intel Xeon).", "r²SCAN+rVV10 single point, 2 runs (6 atoms): 5 s (50 k-points) and 14 s (81 k-points, spin-polarised) on 4 vCPUs (Intel Xeon).", "r²SCAN+rVV10 relaxation (6 atoms, 81 k-points, 6 steps): 17 s on 4 vCPUs (Intel Xeon).", "r²SCAN+rVV10 relaxation (6 atoms, 243 k-points, 2 steps): 3 s on 16 vCPUs (AMD EPYC).", "r²SCAN+rVV10 single point with band energies, 2 runs (6 atoms, 81 k-points): 6 s (bands at 11 k-points) and 8 s (bands at 58 k-points) on 4 vCPUs (Intel Xeon).", "r²SCAN+rVV10+SOC single point with band energies (6 atoms, 50 k-points, bands at 7 k-points): 8 s on 4 vCPUs (Intel Xeon).", "r²SCAN+rVV10+SOC single point with band energies (6 atoms, 50 k-points, with a search for the band edges over many further k-points): 7 s on 16 vCPUs (Intel Xeon).", "Together these used 7.7 vCPU-minutes."]}}